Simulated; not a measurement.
{"material": "amorphous Si₆₁Sr₂₁Al₁₈ oxynitride with 50% N", "family": "silicate glasses and oxynitrides", "design": {"base": "Si", "second": "Sr", "second_percent": 21, "third": "Al", "third_percent": 18, "fourth": null, "fourth_percent": 0, "nitrogen": 50}, "nominal_atomic_percent": {"Al": 7.63, "N": 28.81, "O": 28.81, "Si": 25.85, "Sr": 8.9}, "method": "One cell of this glass, which learned potentials quenched from the melt and DFT then relaxed. One cell's values scatter about the glass's. Springs kept the hot anions from pairing. So fast a quench leaves more disorder than a real glass has, and the composition may really crystallise or unmix. VASP then calculated the cells in r²SCAN+rVV10 at one k-point, without spin. A cell counts as relaxed if no force is over 0.15 eV/Å. A learned potential proposes how the ions follow a strain or a field, and directions in which it slides are pinned. That can leave one cell's modulus a fifth too high. The moduli are Voigt's averages, an upper bound. Neighbours are counted within 1.32 times the cation's usual distance to its three nearest anions, and their means are over the cations. The mean bond length averages each kind of bond's median. The formation energy is from the elements' crystals and molecules, whose runs had their own cutoff and k-meshes, with no correction. The electrons' responses are plain r²SCAN's. The spectrum is of independent electrons on a finer mesh, with the empty bands raised by HSE06's shift. Tauc's line is fitted where α is 30,000 to 200,000 per cm, and no gap is given where it ends well below the cells' lowest transitions. The index is at 633 nm, from ε∞ in a finite field, with that spectrum's dispersion.", "check_against_measurements": {"summary": "Against measurements on dense films and bulk glasses of oxides and oxynitrides, this method's mean error, and its root-mean-square error in a change, were: density 1% low and 5% (45 cases); Young's modulus 18% low and 21% (29 cases); index 1% high and 3% (34 cases); dielectric constant κ 3% low and 37% (76 cases); Tauc gap 13% low and 23% (31 cases, and 1 with no value). Over amorphous materials of all sorts, they were 1% high and 2% for 50 bond lengths, and 1% high and 13% for 53 coordination numbers. No formation energy or thermal conductivity was compared.", "properties": {"density": {"bar": "met", "least_change_taken_as_resolved": "12%"}, "Young's modulus": {"bar": "missed, with an error in a change of 21% (23% among films), against a bar of 11% and 64% for predicting no change", "least_change_taken_as_resolved": "26%"}, "refractive index": {"bar": "missed, with an error in a change of 4.1% among films, against a bar of 3.5% and 19% for predicting no change", "least_change_taken_as_resolved": "7%"}, "dielectric constant κ": {"bar": "missed, with an error in a change of 37% (45% among films), against a bar of 15% and 90% for predicting no change", "least_change_taken_as_resolved": "45%"}, "Tauc gap": {"bar": "missed, with an error in a change of 23%, against a bar of 9% and 39% for predicting no change", "least_change_taken_as_resolved": "26%"}, "mean bond length": {"bar": "missed, with an error in a change of 2.7% among films, against a bar of 2% and 22% for predicting no change", "least_change_taken_as_resolved": "4%"}, "mean coordination number": {"bar": "missed, with an error in a change of 13% (15% among films), against a bar of 10% and 69% for predicting no change", "least_change_taken_as_resolved": "17%"}}}, "atoms_in_the_cell": {"Al": 8, "N": 30, "O": 30, "Si": 27, "Sr": 9}, "density_g_per_cm3": 3.374, "youngs_modulus_gpa": 150.09, "mean_coordination": 4.841, "mean_bond_length_angstrom": 2.066, "formation_energy_ev_per_atom": -2.125, "static_dielectric_constant": 9.072, "refractive_index": 1.841, "tauc_gap_ev": 4.907, "bulk_modulus_gpa": 106.627, "shear_modulus_gpa": 59.305, "electronic_dielectric_constant": 3.306, "hse06_gap_between_levels_at_gamma_ev": 4.152, "failures": [], "structure_from_the_learned_potential": {"cubic_cell_side_angstrom": 10.945, "positions_angstrom": {"Al": [[3.951, 10.7, 9.826], [10.644, 7.726, 3.816], [4.565, 5.112, 8.67], [8.719, 5.436, 5.747], [3.265, 4.694, 5.789], [7.217, 6.701, 8.715], [10.81, 9.545, 6.113], [9.391, 4.11, 8.276]], "N": [[5.447, 3.478, 8.62], [8.813, 2.385, 7.8], [9.529, 5.162, 2.228], [7.75, 4.657, 4.4], [1.826, 4.032, 0.454], [6.115, 9.276, 6.998], [4.357, 1.5, 9.676], [9.93, 4.405, 6.527], [10.896, 9.525, 0.154], [5.343, 6.834, 8.305], [0.932, 10.0, 7.535], [3.932, 3.565, 2.012], [1.347, 10.612, 2.636], [0.271, 2.133, 3.018], [9.64, 0.37, 1.649], [2.775, 8.21, 3.602], [3.89, 9.507, 8.495], [9.092, 6.851, 4.405], [8.738, 2.096, 5.015], [5.889, 1.18, 7.256], [6.289, 2.687, 3.308], [4.313, 10.321, 2.7], [10.277, 2.808, 0.3], [2.485, 8.697, 1.11], [0.61, 7.986, 5.384], [3.105, 8.054, 6.696], [8.842, 9.11, 6.186], [0.584, 6.894, 2.349], [6.734, 0.378, 1.645], [3.361, 6.174, 1.743]], "O": [[6.811, 6.725, 10.667], [3.096, 1.995, 7.216], [1.838, 8.207, 9.389], [7.119, 1.587, 9.661], [0.285, 2.038, 6.713], [2.24, 10.727, 10.353], [8.256, 5.258, 8.911], [7.739, 6.654, 6.605], [6.149, 0.169, 4.731], [1.96, 3.584, 5.474], [7.952, 8.334, 8.801], [6.552, 8.691, 1.522], [6.76, 8.186, 4.471], [10.621, 10.813, 4.838], [8.985, 7.49, 0.957], [6.233, 2.904, 0.567], [4.959, 9.949, 0.084], [4.563, 4.264, 4.696], [3.267, 4.967, 7.497], [3.996, 1.747, 3.907], [4.131, 5.088, 10.405], [7.091, 6.26, 2.306], [1.895, 1.009, 4.973], [0.08, 4.04, 9.057], [10.642, 5.684, 10.859], [10.053, 9.069, 2.87], [4.062, 10.628, 5.616], [8.387, 2.584, 2.267], [2.565, 6.082, 4.992], [8.15, 10.802, 8.164]], "Si": [[2.227, 7.293, 2.134], [1.834, 2.12, 6.121], [7.797, 9.318, 7.524], [5.74, 2.449, 10.006], [0.696, 0.724, 3.895], [5.578, 10.733, 6.281], [10.041, 1.984, 1.773], [0.327, 4.087, 10.717], [7.481, 1.376, 8.069], [9.667, 2.67, 6.291], [7.994, 7.82, 5.391], [4.548, 2.084, 8.016], [2.723, 9.599, 2.58], [3.327, 4.702, 0.885], [8.386, 5.728, 3.271], [6.8, 1.993, 1.856], [4.663, 3.19, 3.444], [4.724, 8.282, 7.573], [2.263, 7.698, 5.203], [2.29, 9.116, 7.907], [1.522, 9.238, 10.694], [7.817, 3.031, 4.016], [10.752, 10.073, 1.76], [7.368, 7.335, 1.096], [5.619, 10.127, 1.541], [10.246, 6.39, 1.334], [4.591, 0.278, 4.158]], "Sr": [[2.445, 1.724, 1.237], [8.349, 10.163, 10.749], [1.039, 5.968, 7.741], [8.156, 4.419, 0.247], [4.353, 7.523, 10.652], [1.089, 4.439, 3.265], [5.038, 6.622, 3.75], [8.375, 10.632, 3.863], [0.179, 0.962, 8.999]]}}, "structure_relaxed_by_dft": {"cubic_cell_side_angstrom": 10.944, "positions_angstrom": {"Al": [[3.936, 10.698, 9.831], [10.651, 7.734, 3.816], [4.556, 5.106, 8.667], [8.709, 5.431, 5.751], [3.25, 4.695, 5.781], [7.218, 6.694, 8.693], [10.814, 9.552, 6.114], [9.398, 4.108, 8.273]], "N": [[5.442, 3.478, 8.624], [8.826, 2.376, 7.807], [9.54, 5.169, 2.221], [7.749, 4.662, 4.392], [1.818, 4.05, 0.471], [6.119, 9.265, 6.995], [4.347, 1.498, 9.674], [9.931, 4.397, 6.518], [10.89, 9.465, 0.167], [5.339, 6.827, 8.301], [0.93, 10.002, 7.543], [3.918, 3.546, 2.012], [1.334, 10.609, 2.63], [0.262, 2.136, 3.019], [9.65, 0.372, 1.621], [2.785, 8.217, 3.599], [3.893, 9.509, 8.495], [9.107, 6.845, 4.413], [8.74, 2.094, 5.01], [5.889, 1.176, 7.262], [6.288, 2.695, 3.3], [4.309, 10.343, 2.704], [10.271, 2.822, 0.3], [2.496, 8.694, 1.11], [0.62, 7.999, 5.379], [3.104, 8.053, 6.698], [8.851, 9.108, 6.188], [0.593, 6.903, 2.35], [6.754, 0.373, 1.647], [3.372, 6.167, 1.758]], "O": [[6.803, 6.72, 10.662], [3.099, 1.988, 7.206], [1.842, 8.188, 9.385], [7.124, 1.591, 9.672], [0.287, 2.03, 6.703], [2.219, 10.716, 10.342], [8.252, 5.249, 8.909], [7.737, 6.658, 6.609], [6.157, 0.166, 4.742], [1.963, 3.571, 5.454], [7.955, 8.325, 8.798], [6.533, 8.682, 1.524], [6.776, 8.184, 4.452], [10.616, 10.813, 4.837], [8.975, 7.487, 0.954], [6.229, 2.91, 0.571], [4.956, 9.96, 0.09], [4.564, 4.276, 4.694], [3.257, 4.971, 7.491], [4.01, 1.758, 3.954], [4.116, 5.094, 10.404], [7.097, 6.246, 2.301], [1.897, 0.995, 4.964], [0.084, 4.043, 9.054], [10.652, 5.7, 10.851], [10.034, 9.066, 2.87], [4.063, 10.612, 5.621], [8.394, 2.579, 2.269], [2.561, 6.086, 4.977], [8.141, 10.797, 8.167]], "Si": [[2.24, 7.292, 2.142], [1.836, 2.109, 6.112], [7.798, 9.314, 7.52], [5.732, 2.446, 10.008], [0.689, 0.727, 3.889], [5.579, 10.725, 6.293], [10.035, 1.987, 1.769], [0.326, 4.098, 10.714], [7.483, 1.382, 8.074], [9.668, 2.668, 6.286], [8.008, 7.823, 5.385], [4.546, 2.083, 8.016], [2.72, 9.606, 2.577], [3.328, 4.701, 0.891], [8.399, 5.729, 3.271], [6.802, 1.994, 1.855], [4.659, 3.191, 3.447], [4.722, 8.277, 7.572], [2.27, 7.705, 5.202], [2.292, 9.117, 7.909], [1.519, 9.218, 10.693], [7.809, 3.033, 4.022], [10.746, 10.059, 1.755], [7.358, 7.33, 1.094], [5.617, 10.137, 1.546], [10.255, 6.405, 1.328], [4.595, 0.281, 4.169]], "Sr": [[2.405, 1.731, 1.218], [8.356, 10.125, 10.74], [1.04, 6.017, 7.773], [8.143, 4.428, 0.252], [4.369, 7.523, 10.665], [1.076, 4.447, 3.268], [5.053, 6.617, 3.75], [8.371, 10.638, 3.856], [0.158, 0.98, 8.998]]}}, "run_times": ["melt and quench on the learned potential PET-MAD-S 1.6 (with VASP's single points, to correct its pressure), 6 runs (97 to 104 atoms): 7,585 to 8,582 s each on 4 vCPUs (AMD EPYC).", "r²SCAN+rVV10 relaxation in VASP, 6 runs (97 to 104 atoms): 243 to 421 s each on 16 vCPUs (AMD EPYC, Intel Xeon).", "r²SCAN response to a field in VASP, 4 runs (97 to 104 atoms): 1,049 to 1,570 s each on 16 vCPUs (AMD EPYC, Intel Xeon).", "r²SCAN+rVV10 force constants in VASP, 4 runs (97 to 104 atoms): 367 to 631 s each on 16 vCPUs (AMD EPYC, Intel Xeon).", "r²SCAN+rVV10 elastic constants in VASP, 6 runs (97 to 104 atoms): 564 to 1,156 s each on 16 vCPUs (AMD EPYC, Intel Xeon).", "HSE06 levels in VASP, 4 runs (97 to 104 atoms): 168 to 222 s each on 16 vCPUs (AMD EPYC).", "r²SCAN optical spectrum in VASP, 4 runs (97 to 104 atoms): 335 to 872 s each on 16 vCPUs (AMD EPYC, Intel Xeon)."]}